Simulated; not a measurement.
{"material": "amorphous SiO₂/largely crystalline HfO₂ with an oxide layer of 75% Sm and 25% Ga", "family": "dipole layers between amorphous silica and largely crystalline hafnia", "design": {"dopant": "Sm", "codopant": "Ga", "share": 25}, "added_cations_1e14_per_cm2": {"Ga": 1.81, "Sm": 5.44}, "method": "Learned potentials made this structure. NEP89 quenched the two films, and PET-MAD relaxed them, and then, with every mass set to 25 u, melted the middle of the stack at 5000 K, held it at 3200 K for 4.5 ps, cooled it to 1400 K in 9 ps and then to 100 K, and relaxed it. r²SCAN in our DFT code at 500 eV (PAW, Γ point, dipole correction) then relaxed it for up to 12 steps, towards 0.12 eV/Å. Atoms tagged 0 stayed where the potentials put them, and those tagged 2 moved as one body. The undoped stacks' and crystalline oxides' values were calculated beforehand in our DFT code, with the same PAW files. A threshold shift is the vacuum step of a blank, which is the same stack with a layer of HfO₂, less this stack's. The learned potential is poor for open 4f shells, so it melted Y in place of Sm, and only the DFT relaxation tells the two apart. There Sm is trivalent, with its 4f electrons held in the core, so their levels are left out of the gap.", "check_against_measurements": "This method missed its check: for six elements, differences between mean shifts were 0.32 V off, where 0.25 was allowed and predicting no change gives 0.44. That supports a large change's direction, and not its size. The other quantities are unchecked. No measured shift was compared for Ga. No measured shift was compared for Sm.", "limits": "There is no silicon channel, gate metal or fixed charge, and the layer was put at the interface by hand. The potentials have no explicit long-range electrostatics. PET-MAD's energies favour large dipoles more than r²SCAN's do, so it probably exaggerates differences between layers. The slab's free faces can set its gap. The melt's height is fixed by an assumed volume for each oxide, which the added thickness mostly repeats.", "note": "This is one small glass. Its step scatters from glass to glass by 0.6 to 1.2 V, depending on the layer, so only the mean of many is a prediction. A state's shares are as our DFT code divides it among the atoms, and another division would give other shares.", "caution": "Some of these results are doubtful; see the notes after them.", "zero_of_the_shifts": "The blank only adds HfO₂ to HfO₂, which should shift nothing, yet its vacuum step lies 0.26 ± 0.05 V from that of the stack with no layer, for an unknown cause. So the zero of these shifts is unsure by about that much, and those from the blank were mostly more negative than the measured ones.", "threshold_shift_of_all_cells_V": {"mean": -0.354, "standard_error": 0.072, "cells": 126, "mean_from_the_stack_with_no_layer": -0.102}, "r2SCAN": {"vacuum_step_hafnia_less_silica_eV": -0.389, "slab_gap_eV": 4.292, "highest_filled_state_shares": {"Si": 0.0, "O": 0.95, "Hf": 0.04, "Sm": 0.0, "Ga": 0.0}, "lowest_empty_state_shares": {"Si": 0.06, "O": 0.52, "Hf": 0.35, "Sm": 0.04, "Ga": 0.02}, "threshold_shift_V": -1.528, "largest_force_left_eV_per_angstrom": 0.11, "dopants": {"Ga": {"effective_coordination_number": 3.95, "oxygen_bond_angstrom": 1.854, "share_of_its_oxygens_on_Si": 0.43, "share_of_its_oxygens_on_Hf": 0.14}, "Sm": {"effective_coordination_number": 5.77, "oxygen_bond_angstrom": 2.354, "share_of_its_oxygens_on_Si": 0.36, "share_of_its_oxygens_on_Hf": 0.64}}, "Si_O_Si_bridges": 42, "oxygens_on_one_Si": 12, "O_O_bonds": 0}, "structure_from_the_learned_potentials": {"cell_angstrom": [10.5, 10.5, 29.0], "elements": "Si Si O O Si O Si O O O O O Si O O O Si O O O O Si O O Si O O O O O Si O O O O O O Si O O Si O O O Si O O O O O O Si O Si O O O Si O Si Si O Si Si Si Si Si O Si O Si O O O O Hf O Hf O O Hf O O Hf Hf Hf O Hf Hf O Hf O O O O O O O O Hf Hf O O O Hf Hf O Hf O O O O O Hf O O Hf Hf O O O Hf O O O O O Hf O O O Hf Hf O O O O Hf Hf Hf O O O O Sm Ga Sm O O O Ga O O O O O Sm Sm Sm O O O O Sm", "tags": "11101100101010010100111100111001100011101110011100100000011110100000011022212222111112112111122221212221221222112112221111211121112221221121212111111111111111111111", "positions_angstrom": [[1.072, 1.87, 16.447], [7.433, 4.379, 14.668], [9.532, 6.9, 10.058], [8.092, 8.083, 7.638], [0.213, 2.924, 8.962], [5.384, 8.508, 12.495], [3.524, 4.917, 7.663], [3.116, 3.634, 6.719], [3.268, 0.655, 10.753], [4.098, 6.416, 5.172], [3.199, 4.464, 11.834], [0.769, 2.7, 5.742], [2.421, 10.203, 11.932], [2.774, 8.664, 6.142], [2.64, 6.227, 7.304], [7.732, 1.552, 9.575], [5.498, 5.743, 5.804], [10.416, 4.375, 9.699], [1.29, 6.825, 5.216], [4.812, 10.078, 5.736], [4.958, 9.314, 10.105], [4.077, 5.131, 10.692], [1.699, 5.171, 14.455], [5.162, 1.524, 9.263], [6.309, 0.128, 5.93], [5.06, 5.32, 7.31], [7.135, 1.842, 17.771], [4.296, 6.739, 10.758], [3.459, 4.67, 9.252], [6.863, 2.955, 7.373], [2.055, 2.389, 6.699], [6.69, 2.397, 11.709], [2.818, 8.685, 11.522], [10.346, 6.828, 7.557], [1.585, 2.335, 8.257], [8.13, 5.674, 8.651], [0.963, 2.717, 12.562], [7.747, 1.212, 11.198], [3.121, 0.106, 13.293], [6.619, 6.899, 5.748], [0.185, 1.61, 11.714], [0.085, 1.845, 10.113], [7.222, 10.243, 11.602], [3.594, 10.123, 8.171], [2.75, 7.057, 5.911], [8.224, 4.612, 11.181], [5.604, 4.532, 10.799], [7.43, 8.894, 14.097], [6.418, 1.572, 5.17], [9.166, 7.465, 5.316], [9.093, 1.496, 12.039], [3.431, 10.082, 6.564], [10.021, 4.987, 5.805], [7.791, 7.989, 6.03], [2.642, 0.963, 6.2], [6.151, 4.342, 5.196], [6.517, 0.387, 7.515], [4.388, 8.269, 11.242], [5.812, 0.445, 13.599], [4.267, 0.157, 9.516], [6.808, 4.046, 11.73], [9.66, 3.036, 7.726], [9.079, 5.278, 9.973], [9.029, 7.041, 8.477], [10.364, 6.546, 5.946], [6.956, 3.012, 5.74], [6.589, 1.735, 8.4], [8.534, 3.008, 5.343], [9.867, 3.431, 6.151], [6.738, 3.661, 15.955], [6.516, 9.629, 13.015], [7.341, 9.453, 5.477], [5.962, 7.427, 23.823], [8.355, 9.176, 21.816], [3.155, 0.426, 23.771], [8.614, 2.69, 16.619], [5.634, 2.177, 22.012], [9.772, 0.423, 22.301], [5.962, 0.427, 23.824], [3.105, 9.178, 21.814], [0.651, 7.762, 17.658], [9.552, 2.201, 18.526], [1.702, 0.473, 20.04], [3.03, 2.224, 19.738], [0.305, 3.94, 18.49], [7.106, 9.176, 23.401], [1.739, 7.511, 19.49], [7.958, 2.053, 19.778], [4.52, 7.427, 22.297], [5.004, 7.514, 16.214], [2.86, 9.275, 19.706], [9.629, 7.258, 16.452], [6.864, 9.006, 17.9], [5.634, 5.676, 22.011], [3.104, 2.178, 21.814], [0.713, 0.423, 23.827], [3.104, 5.68, 21.814], [4.242, 9.238, 18.162], [8.403, 3.928, 23.775], [8.054, 5.696, 19.673], [1.858, 5.674, 23.402], [5.962, 3.928, 23.825], [0.383, 9.175, 22.014], [3.907, 3.841, 16.479], [7.107, 5.676, 23.402], [1.858, 2.174, 23.401], [2.008, 7.718, 16.137], [7.107, 2.176, 23.402], [0.712, 3.925, 23.829], [3.153, 3.926, 23.77], [6.81, 5.982, 17.979], [6.864, 7.438, 20.002], [8.354, 2.178, 21.817], [5.458, 7.459, 18.435], [4.2, 7.473, 20.162], [3.154, 7.427, 23.773], [9.77, 7.424, 22.302], [4.521, 3.928, 22.297], [2.307, 1.202, 15.711], [7.041, 3.845, 19.734], [0.454, 3.348, 16.258], [2.843, 5.748, 19.738], [0.382, 5.674, 22.015], [4.475, 2.098, 18.396], [10.225, 0.959, 16.503], [9.389, 7.279, 20.043], [0.382, 2.175, 22.017], [5.553, 0.396, 18.274], [4.227, 3.992, 20.172], [4.261, 0.376, 20.145], [0.714, 7.424, 23.826], [1.859, 9.173, 23.401], [9.77, 3.924, 22.302], [1.557, 2.099, 18.061], [8.404, 7.427, 23.776], [8.404, 0.425, 23.774], [1.705, 9.627, 17.859], [8.159, 9.012, 19.667], [4.522, 0.428, 22.299], [0.203, 0.396, 18.651], [5.633, 9.177, 22.011], [9.69, 9.196, 18.3], [8.354, 5.679, 21.817], [1.173, 5.64, 17.706], [10.174, 5.364, 15.493], [2.212, 3.878, 13.276], [5.557, 4.015, 17.99], [9.612, 4.247, 20.118], [6.557, 4.352, 13.294], [1.79, 3.975, 19.835], [3.95, 2.196, 15.71], [9.422, 0.363, 20.231], [0.872, 0.122, 11.84], [4.07, 5.865, 18.161], [6.926, 0.319, 19.836], [3.681, 2.898, 13.987], [7.437, 7.761, 15.874], [3.365, 9.487, 16.04], [4.539, 1.666, 12.531], [7.961, 5.88, 14.872], [9.028, 4.484, 17.438], [4.847, 0.65, 16.293], [8.835, 3.508, 14.696], [3.253, 5.886, 16.027]]}, "structure_after_r2SCAN": {"cell_angstrom": [10.5, 10.5, 29.0], "elements": "Si Si O O Si O Si O O O O O Si O O O Si O O O O Si O O Si O O O O O Si O O O O O O Si O O Si O O O Si O O O O O O Si O Si O O O Si O Si Si O Si Si Si Si Si O Si O Si O O O O Hf O Hf O O Hf O O Hf Hf Hf O Hf Hf O Hf O O O O O O O O Hf Hf O O O Hf Hf O Hf O O O O O Hf O O Hf Hf O O O Hf O O O O O Hf O O O Hf Hf O O O O Hf Hf Hf O O O O Sm Ga Sm O O O Ga O O O O O Sm Sm Sm O O O O Sm", "tags": "11101100101010010100111100111001100011101110011100100000011110100000011022212222111112112111122221212221221222112112221111211121112221221121212111111111111111111111", "positions_angstrom": [[0.684, 2.428, 16.364], [7.083, 4.802, 14.513], [9.546, 6.909, 10.046], [8.092, 8.083, 7.638], [0.208, 2.915, 8.96], [5.424, 8.535, 12.467], [3.524, 4.917, 7.663], [3.116, 3.634, 6.719], [3.25, 0.643, 10.77], [4.098, 6.416, 5.172], [3.242, 4.462, 11.784], [0.769, 2.7, 5.742], [2.395, 10.231, 11.969], [2.774, 8.664, 6.142], [2.64, 6.227, 7.304], [7.735, 1.653, 9.564], [5.498, 5.743, 5.804], [10.416, 4.368, 9.702], [1.29, 6.825, 5.216], [4.812, 10.078, 5.736], [4.932, 9.3, 10.082], [4.078, 5.158, 10.631], [1.437, 5.506, 14.16], [5.163, 1.514, 9.267], [6.309, 0.128, 5.93], [5.06, 5.32, 7.31], [6.68, 2.49, 17.747], [4.291, 6.761, 10.752], [3.393, 4.68, 9.234], [6.863, 2.955, 7.373], [2.055, 2.389, 6.699], [6.712, 2.523, 11.728], [2.843, 8.711, 11.614], [10.346, 6.828, 7.557], [1.585, 2.335, 8.257], [8.13, 5.674, 8.651], [0.988, 2.754, 12.455], [7.728, 1.327, 11.187], [2.979, 0.207, 13.369], [6.619, 6.899, 5.748], [0.17, 1.619, 11.689], [0.053, 1.81, 10.079], [7.128, 10.373, 11.491], [3.594, 10.123, 8.171], [2.75, 7.057, 5.911], [8.22, 4.69, 11.183], [5.599, 4.534, 10.581], [7.501, 9.203, 13.966], [6.418, 1.572, 5.17], [9.166, 7.465, 5.316], [9.08, 1.54, 12.034], [3.431, 10.082, 6.564], [10.021, 4.987, 5.805], [7.791, 7.989, 6.03], [2.642, 0.963, 6.2], [6.151, 4.342, 5.196], [6.517, 0.387, 7.515], [4.395, 8.287, 11.25], [5.663, 0.531, 13.489], [4.255, 0.158, 9.529], [6.756, 4.162, 11.626], [9.66, 3.036, 7.726], [9.093, 5.291, 9.966], [9.029, 7.041, 8.477], [10.364, 6.546, 5.946], [6.956, 3.012, 5.74], [6.589, 1.735, 8.4], [8.534, 3.008, 5.343], [9.867, 3.431, 6.151], [6.333, 4.106, 15.767], [6.468, 9.774, 12.917], [7.341, 9.453, 5.477], [5.5, 8.032, 23.744], [7.892, 9.78, 21.737], [2.692, 1.031, 23.692], [8.208, 3.184, 16.516], [5.171, 2.781, 21.933], [9.309, 1.028, 22.222], [5.499, 1.032, 23.745], [2.643, 9.782, 21.735], [0.239, 8.315, 17.576], [9.134, 2.758, 18.422], [1.261, 1.049, 19.958], [2.573, 2.801, 19.654], [-0.124, 4.51, 18.378], [6.644, 9.78, 23.322], [1.313, 8.078, 19.401], [7.556, 2.664, 19.699], [4.058, 8.031, 22.218], [4.577, 8.115, 16.104], [2.422, 9.85, 19.617], [9.222, 7.708, 16.427], [6.42, 9.63, 17.869], [5.171, 6.28, 21.932], [2.642, 2.782, 21.735], [0.25, 1.028, 23.748], [2.642, 6.284, 21.736], [3.817, 9.812, 18.094], [7.94, 4.532, 23.696], [7.624, 6.315, 19.627], [1.395, 6.278, 23.323], [5.499, 4.532, 23.746], [-0.08, 9.78, 21.935], [3.475, 4.39, 16.382], [6.645, 6.28, 23.323], [1.395, 2.779, 23.322], [1.497, 8.238, 15.985], [6.644, 2.78, 23.323], [0.25, 4.529, 23.75], [2.69, 4.531, 23.691], [6.439, 6.629, 17.882], [6.412, 8.044, 19.942], [7.892, 2.782, 21.738], [5.013, 8.066, 18.387], [3.756, 8.062, 20.089], [2.692, 8.031, 23.694], [9.308, 8.029, 22.223], [4.059, 4.532, 22.218], [1.926, 1.76, 15.643], [6.64, 4.469, 19.715], [0.104, 3.911, 16.158], [2.412, 6.309, 19.643], [-0.08, 6.279, 21.936], [3.962, 2.634, 18.257], [9.828, 1.524, 16.399], [8.949, 7.89, 19.986], [-0.081, 2.779, 21.938], [5.124, 0.957, 18.242], [3.789, 4.574, 20.07], [3.824, 0.967, 20.066], [0.252, 8.029, 23.747], [1.396, 9.778, 23.322], [9.308, 4.529, 22.224], [1.128, 2.656, 17.979], [7.941, 8.031, 23.697], [7.941, 1.03, 23.695], [1.267, 10.17, 17.784], [7.717, 9.627, 19.597], [4.059, 1.032, 22.22], [-0.221, 0.947, 18.559], [5.17, 9.782, 21.932], [9.235, 9.761, 18.2], [7.892, 6.283, 21.738], [0.768, 6.198, 17.637], [9.85, 5.892, 15.259], [2.061, 4.103, 13.195], [5.185, 4.58, 17.912], [9.185, 4.85, 20.002], [6.295, 4.636, 13.091], [1.349, 4.543, 19.742], [3.602, 2.702, 15.773], [8.99, 0.956, 20.14], [0.84, 0.122, 11.821], [3.666, 6.468, 18.08], [6.498, 0.941, 19.786], [3.494, 3.174, 13.986], [7.086, 8.23, 15.875], [3.006, 10.008, 15.784], [4.415, 1.942, 12.511], [7.538, 6.323, 14.692], [8.606, 4.976, 17.265], [4.552, 1.182, 16.213], [8.493, 3.955, 14.568], [2.878, 6.449, 15.859]]}, "notes_on_the_results": {"known_limit": "Where our DFT code holds a lanthanide's 4f shell in the core, it uses pslibrary's PAW files with an added f projector. That projector was set by agreement with VASP, so a repeat in VASP isn't wholly independent. "}, "run_times": ["melt and quench of 2 cells with the learned potential PET-MAD, 64 runs (164 atoms): 3,313 to 5,301 s each on 4 vCPUs (AMD EPYC, Intel Xeon).", "r²SCAN relaxation in our DFT code, 128 runs (164 atoms): 157 to 1,051 s each on 16 vCPUs (AMD EPYC, Intel Xeon).", "HSE06 single point in our DFT code, 4 runs (164 atoms): 526 to 1,251 s each on 16 vCPUs (AMD EPYC, Intel Xeon)."]}